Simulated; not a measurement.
{"formula": "Dy5Ni2Sb", "space_group": "I4/mcm", "property": "shifts of the vibrations at Γ with pressure", "method": {"name": "harmonic modes at Γ, from force constants by perturbation theory in r²SCAN, in cells with 2% less and more volume, with the shape and atoms relaxed", "program": "Our DFT code, with our own scripts for the modes and their slopes", "known_error": "In our only test on a metal, Sb, the slope was nearly twice the measured one, while in 14 insulators without moments, half of 62 measured slopes, all under 10 cm⁻¹ per GPa, were met within 0.4."}, "notes": ["A Grüneisen parameter is −d ln ν/d ln V, and a slope is that times the frequency over the bulk modulus, both at zero pressure and 0 K.", "Under 50 cm⁻¹ neither a Grüneisen parameter nor a slope counts as a value, since a small error in the forces can change them much.", "In our tests, two codes' Grüneisen parameters differed by up to 0.15 for lines above 170 cm⁻¹, and mostly by up to 0.4 for those from 90 to 150, and none under 90 was compared. For a line near 90 cm⁻¹ that pressure softens fast, they were −5.9 and −4.4.", "In our tests on 20 non-magnetic metals in r²SCAN, 1.5 times the k-points along each axis changed the highest line's Grüneisen parameter by 3% or less in 18, and by 10 and 14% in the other two.", "The k-points can move a metal's low modes far: in our tests a denser mesh raised one by half in one metal, and made a large imaginary one real in another.", "Our tests of these vibrations against measurement had no crystal with a partly filled 4f shell in the core.", "The values leave out spin–orbit coupling.", "The remaining notes are on the crystal's structure and ground state.", "Dy is calculated as trivalent, with its 4f electrons held in the core, so their moment and levels are left out. Its PAW file is pslibrary's, regenerated with an added f projector that was set by agreement with VASP.", "The ground state's values with spin–orbit coupling are our DFT code's without it, plus the changes that VASP finds in r²SCAN, since our DFT code can't add it with our PAW files that hold 4f electrons in the core."], "caution": "Some of these results are doubtful; see the notes after them.", "structure": {"cell": {"a": 7.632, "c": 13.153}, "sites": [["Dy", "4c", 0, 0, 0], ["Dy", "16l", 0.1564, 0.6564, 0.1361], ["Ni", "8h", 0.3695, 0.8695, 0], ["Sb", "4a", 0, 0, 0.25]], "relaxed_in": "r²SCAN", "starting_structure": "a calculated one from the Materials Project"}, "values": {"highest_mode_slope_cm-1_per_GPa": 1.9, "highest_mode_gruneisen_parameter": 0.9, "least_gruneisen_parameter_of_modes_from_50_cm-1": 0.5, "modes": [{"frequency_cm-1": 18, "symmetry": "Eu", "allowed_in": "infrared", "gruneisen_parameter": null, "slope_cm-1_per_GPa": null, "kinetic_energy_and_motion": "Dy 96%"}, {"frequency_cm-1": 54, "symmetry": "A1u", "allowed_in": "neither Raman nor infrared", "gruneisen_parameter": 4.0, "slope_cm-1_per_GPa": 3.1, "kinetic_energy_and_motion": "Dy 100%; stretches Dy–Sb"}, {"frequency_cm-1": 61, "symmetry": "Eu", "allowed_in": "infrared", "gruneisen_parameter": 1.4, "slope_cm-1_per_GPa": 1.2, "kinetic_energy_and_motion": "Dy 91%"}, {"frequency_cm-1": 61, "symmetry": "Eg", "allowed_in": "Raman", "gruneisen_parameter": 1.4, "slope_cm-1_per_GPa": 1.2, "kinetic_energy_and_motion": "Dy 97%"}, {"frequency_cm-1": 67, "symmetry": "B1u", "allowed_in": "neither Raman nor infrared", "gruneisen_parameter": 1.1, "slope_cm-1_per_GPa": 1.1, "kinetic_energy_and_motion": "Dy 87%"}, {"frequency_cm-1": 68, "symmetry": "Eg", "allowed_in": "Raman", "gruneisen_parameter": 1.4, "slope_cm-1_per_GPa": 1.4, "kinetic_energy_and_motion": "Dy 68%, Sb 29%"}, {"frequency_cm-1": 80, "symmetry": "A2g", "allowed_in": "neither Raman nor infrared", "gruneisen_parameter": 1.3, "slope_cm-1_per_GPa": 1.6, "kinetic_energy_and_motion": "Dy 75%, Sb 24%"}, {"frequency_cm-1": 82, "symmetry": "A2u", "allowed_in": "infrared", "gruneisen_parameter": 1.3, "slope_cm-1_per_GPa": 1.6, "kinetic_energy_and_motion": "Dy 96%"}, {"frequency_cm-1": 86, "symmetry": "B1g", "allowed_in": "Raman", "gruneisen_parameter": 1.6, "slope_cm-1_per_GPa": 2.0, "kinetic_energy_and_motion": "Dy 93%; stretches Dy–Sb"}, {"frequency_cm-1": 88, "symmetry": "A1g", "allowed_in": "Raman", "gruneisen_parameter": 1.8, "slope_cm-1_per_GPa": 2.4, "kinetic_energy_and_motion": "Dy 89%"}, {"frequency_cm-1": 89, "symmetry": "B2g", "allowed_in": "Raman", "gruneisen_parameter": 0.5, "slope_cm-1_per_GPa": 0.7, "kinetic_energy_and_motion": "Dy 82%, Ni 18%"}, {"frequency_cm-1": 90, "symmetry": "Eg", "allowed_in": "Raman", "gruneisen_parameter": 1.5, "slope_cm-1_per_GPa": 1.9, "kinetic_energy_and_motion": "Dy 93%"}, {"frequency_cm-1": 91, "symmetry": "B2u", "allowed_in": "neither Raman nor infrared", "gruneisen_parameter": 1.5, "slope_cm-1_per_GPa": 2.0, "kinetic_energy_and_motion": "Dy 100%; stretches Dy–Sb"}, {"frequency_cm-1": 96, "symmetry": "Eu", "allowed_in": "infrared", "gruneisen_parameter": 2.0, "slope_cm-1_per_GPa": 2.9, "kinetic_energy_and_motion": "Dy 52%, Sb 26%, Ni 21%"}, {"frequency_cm-1": 97, "symmetry": "B1u", "allowed_in": "neither Raman nor infrared", "gruneisen_parameter": 1.6, "slope_cm-1_per_GPa": 2.2, "kinetic_energy_and_motion": "Dy 95%"}, {"frequency_cm-1": 103, "symmetry": "A2u", "allowed_in": "infrared", "gruneisen_parameter": 0.6, "slope_cm-1_per_GPa": 1.0, "kinetic_energy_and_motion": "Dy 89%"}, {"frequency_cm-1": 107, "symmetry": "Eu", "allowed_in": "infrared", "gruneisen_parameter": 1.1, "slope_cm-1_per_GPa": 1.8, "kinetic_energy_and_motion": "Ni 50%, Dy 46%"}, {"frequency_cm-1": 109, "symmetry": "B2g", "allowed_in": "Raman", "gruneisen_parameter": 1.8, "slope_cm-1_per_GPa": 2.9, "kinetic_energy_and_motion": "Dy 92%"}, {"frequency_cm-1": 110, "symmetry": "A1g", "allowed_in": "Raman", "gruneisen_parameter": 1.8, "slope_cm-1_per_GPa": 2.9, "kinetic_energy_and_motion": "Dy 74%, Ni 26%"}, {"frequency_cm-1": 116, "symmetry": "Eu", "allowed_in": "infrared", "gruneisen_parameter": 1.0, "slope_cm-1_per_GPa": 1.6, "kinetic_energy_and_motion": "Dy 61%, Sb 20%, Ni 19%"}, {"frequency_cm-1": 122, "symmetry": "B1g", "allowed_in": "Raman", "gruneisen_parameter": 1.8, "slope_cm-1_per_GPa": 3.2, "kinetic_energy_and_motion": "Ni 93%"}, {"frequency_cm-1": 122, "symmetry": "Eg", "allowed_in": "Raman", "gruneisen_parameter": 2.4, "slope_cm-1_per_GPa": 4.3, "kinetic_energy_and_motion": "Sb 59%, Dy 38%; stretches Dy–Sb"}, {"frequency_cm-1": 124, "symmetry": "A2u", "allowed_in": "infrared", "gruneisen_parameter": 2.5, "slope_cm-1_per_GPa": 4.6, "kinetic_energy_and_motion": "Sb 68%, Dy 29%; stretches Dy–Sb"}, {"frequency_cm-1": 125, "symmetry": "A2g", "allowed_in": "neither Raman nor infrared", "gruneisen_parameter": 2.1, "slope_cm-1_per_GPa": 3.8, "kinetic_energy_and_motion": "Sb 65%, Dy 24%; stretches Dy–Sb"}, {"frequency_cm-1": 126, "symmetry": "A1u", "allowed_in": "neither Raman nor infrared", "gruneisen_parameter": 1.4, "slope_cm-1_per_GPa": 2.6, "kinetic_energy_and_motion": "Dy 100%; stretches Dy–Sb"}, {"frequency_cm-1": 128, "symmetry": "B1u", "allowed_in": "neither Raman nor infrared", "gruneisen_parameter": 1.6, "slope_cm-1_per_GPa": 2.9, "kinetic_energy_and_motion": "Ni 83%, Dy 17%"}, {"frequency_cm-1": 131, "symmetry": "Eu", "allowed_in": "infrared", "gruneisen_parameter": 1.5, "slope_cm-1_per_GPa": 2.9, "kinetic_energy_and_motion": "Ni 55%, Dy 35%; stretches Dy–Sb"}, {"frequency_cm-1": 133, "symmetry": "A1g", "allowed_in": "Raman", "gruneisen_parameter": 1.9, "slope_cm-1_per_GPa": 3.8, "kinetic_energy_and_motion": "Ni 63%, Dy 37%"}, {"frequency_cm-1": 136, "symmetry": "Eu", "allowed_in": "infrared", "gruneisen_parameter": 1.9, "slope_cm-1_per_GPa": 3.7, "kinetic_energy_and_motion": "Dy 42%, Ni 32%, Sb 26%; stretches Dy–Sb"}, {"frequency_cm-1": 141, "symmetry": "Eg", "allowed_in": "Raman", "gruneisen_parameter": 1.2, "slope_cm-1_per_GPa": 2.4, "kinetic_energy_and_motion": "Ni 90%"}, {"frequency_cm-1": 147, "symmetry": "B2g", "allowed_in": "Raman", "gruneisen_parameter": 1.6, "slope_cm-1_per_GPa": 3.5, "kinetic_energy_and_motion": "Ni 74%, Dy 26%"}, {"frequency_cm-1": 151, "symmetry": "A2g", "allowed_in": "neither Raman nor infrared", "gruneisen_parameter": 1.3, "slope_cm-1_per_GPa": 2.8, "kinetic_energy_and_motion": "Ni 89%"}, {"frequency_cm-1": 152, "symmetry": "A2u", "allowed_in": "infrared", "gruneisen_parameter": 0.9, "slope_cm-1_per_GPa": 1.9, "kinetic_energy_and_motion": "Ni 85%"}], "bulk_modulus_GPa": 68, "percent_change_of_axes_for_1_percent_of_volume": {"a": 0.28, "c": 0.44}}, "ground_state": {"method": "r²SCAN", "program": "our DFT code", "energy_above_hull_meV_per_atom": 11, "magnetic_order_without_4f_moments": "none"}, "notes_on_the_results": {"notes": ["If it's really a metal, free electrons largely hide the infrared lines.", "The lowest frequency is too near zero to tell whether the crystal would distort, since for such a vibration a real one under 20 cm⁻¹ can't be told from an imaginary one.", "A separate calculation of its harmonic spectrum, by frozen waves, found no imaginary mode at its own wavevectors."]}, "run_times": {"this_property": ["Our DFT code, r²SCAN relaxation in a fixed cell, 7 runs (16 atoms, 245 k-points): from 13 s (2 steps) to 54 s (3 steps) on 16 vCPUs, summing to 3.2 min.", "Our DFT code, r²SCAN DFPT Γ-point phonons with their ground state, 3 runs (16 atoms, 245 k-points): 54 to 92 min each on 16 vCPUs (Intel Xeon), summing to 3.5 h.", "Together these used 57 vCPU-hours."]}}